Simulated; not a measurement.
{"formula": "PdSnS4", "space_group": "P2/m", "property": "band gap under pressure", "method": {"name": "r²SCAN+rVV10, from cells of slightly less and more volume with the shape and atoms relaxed, at 0 K", "program": "dft", "known_error": "In our tests of r²SCAN on nine mostly stiff crystals without moments, the gap's dE/d ln V was on average 1.0 eV from the measured one and its dE/dP 7 meV per GPa, though a soft crystal's error per GPa can be many times that."}, "notes": ["Its molecules, chains or layers are only weakly bound to one another, so the modulus, and any slope per GPa, is rough.", "The slopes leave out spin–orbit coupling, which can change them."], "caution": "The crystal's structure or ground state is in some doubt; see the notes after the results.", "structure": {"cell": {"a": 6.196, "b": 3.61, "c": 5.529, "beta": 90.85}, "sites": [["Pd", "1a", 0, 0, 0], ["Sn", "1e", 0.5, 0.5, 0], ["S", "2m", 0.3192, 0, 0.2558], ["S", "2n", 0.1452, 0.5, 0.7654]], "relaxed_in": "r²SCAN+rVV10", "starting_structure": "a calculated one from the Open Quantum Materials Database"}, "values": {"gap_slope_with_pressure_meV_per_GPa": null, "gap_slope_with_log_volume_eV": null, "least_direct_gap_slope_with_log_volume_eV": 2.9, "hydrostatic_bulk_modulus_GPa": 27.6}, "ground_state": {"method": "r²SCAN+rVV10", "program": "dft", "energy_above_hull_meV_per_atom": 43, "band_gap_eV": 0.47, "band_gap_with_spin_orbit_eV": 0.47, "magnetic_order": "none"}, "notes_on_the_results": {"notes": ["With 2% less and more volume (steps of 0.02 in ln V), and the shape and atoms relaxed, the pressure changes by +0.61 and −0.49 GPa, which is a bulk modulus of 27.6 GPa. Each 1% of volume changes a by 0.05%, b by 0.04% and c by 0.91%, and the angles too.", "The r²SCAN+rVV10 gap changes by −136 meV when squeezed and by +114 meV when stretched. Those make no single slope, as the bottom of the conduction bands moves to another k-point when squeezed. The squeezed side alone gives a dE/d ln V of 6.79 eV and the stretched side 5.69, and neither counts as a result.", "The least direct gap changes by −57 meV when squeezed and by +59 meV when stretched, so its dE/d ln V is 2.90 eV and its dE/dP is −105.2 meV per GPa.", "The remaining notes are on the crystal's structure and ground state.", "The crystal's relaxation moved far from the starting structure.", "In r²SCAN+rVV10, a gap as narrow as this crystal's is often half the real one, or less."]}, "run_times": {"this_property": ["r²SCAN+rVV10 relaxation in a fixed cell, 9 runs (6 atoms, 300 k-points): from 6 s (1 step) to 11 s (4 steps) on 16 vCPUs (AMD EPYC), summing to 71 s.", "r²SCAN+rVV10 single point with band energies, 3 runs (6 atoms, 180 k-points, bands at 70 k-points): 11 to 12 s each on 4 vCPUs (AMD EPYC), summing to 34 s.", "Together these used 21 vCPU-minutes."]}}